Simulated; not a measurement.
{"formula": "Cu2O", "space_group": "Pn-3m", "property": "pair of antisites", "of": {"defect": "Cu and O on each other's sites", "charge": 0}, "method": {"name": "r²SCAN supercell, relaxed in a fixed cell", "program": "dft", "known_error": "It wasn't checked against measurement; in seven tests a larger cell changed it by up to 0.34 eV, and may change it by more where the two atoms aren't neighbours or leave their sites."}, "notes": ["DFT relaxed at least one pair, and any others may have been relaxed only by a learned potential (PET-OMat).", "Only the neutral defect was calculated, though in a crystal with a gap a charged one may cost less.", "The remaining notes are on the crystal's structure and ground state.", "r²SCAN binds monovalent Cu in oxides too weakly against divalent Cu and the metal, by about 0.1 eV for each Cu atom in our test against measurement. So it makes Cu₂O unstable against CuO and Cu, though the real one is stable.", "r²SCAN puts Cu's and Ag's filled d levels too high, so such a compound's gap is typically 0.8 to 1.5 eV too narrow, and can close."], "values": {"energy_to_exchange_two_nearby_atoms_eV": null}, "structure": {"origin_choice": 2, "cell": {"a": 4.246}, "sites": [["Cu", "4b", 0, 0, 0], ["O", "2a", 0.25, 0.25, 0.25]], "relaxed_in": "r²SCAN", "starting_structure": "a measured one from the Crystallography Open Database"}, "ground_state": {"method": "r²SCAN", "program": "dft", "energy_above_hull_meV_per_atom": 27, "magnetic_order": "none"}, "notes_on_the_results": {"notes": ["Its energy isn't settled. No pair that was calculated stays exchanged: on relaxing, an atom goes back to its own site, or to another site of its element, or a like atom takes the site that it left."]}, "run_times": {"this_property": ["The learned potential PET-OMat, relaxations of a supercell with an antisite pair, 2 runs (72 atoms, 1 defect position): 68 s to 2.2 min each on 16 vCPUs.", "r²SCAN relaxation in a fixed cell, 5 runs (72 atoms, 18 k-points): from 7.2 min (4 steps) to 1.7 h (45 steps) on 16 vCPUs, summing to 4.7 h.", "r²SCAN single point, 4 runs (72 atoms, 18 k-points, spin-polarised): 11 to 17 min each on 16 vCPUs, summing to 55 min.", "r²SCAN single point (6 atoms, 216 k-points): 7 s on 4 vCPUs (Intel Xeon).", "Together these used 90 vCPU-hours.", "Its runs, timed or not, include those on the perfect crystal."]}}